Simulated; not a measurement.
{"formula": "YNi4ZnSn2", "space_group": "R-3m", "property": "Bader charges", "method": {"name": "r²SCAN, with Bader's analysis of the density", "program": "our DFT code", "known_error": "In our tests on over 100 crystals, our DFT code's and VASP's mean charges of an element differed by 0.01 e in the median, and by about 0.3 e at most, in perchlorates, where our DFT code's match a calculation with all the electrons."}, "notes": ["Sites are numbered by element in the order of the structure's list, and are given only where an element's atoms differ by 0.05 e or more.", "A Bader charge is not an oxidation state: in a salt it's usually smaller, and in an alloy it also counts how the atoms share the space.", "Our own script averages the atoms' charges, and gives any maximum of the density on a bond between two like atoms of a non-metal or metalloid to those atoms.", "Electrons between the atoms, as in an electride, count as an atom's unless the density has a maximum there.", "The values leave out spin–orbit coupling."], "values": {"mean_charges_e": {"Y": 1.69, "Ni": -0.53, "Zn": 0.26, "Sn": 0.08}, "charges_of_unlike_sites_e": {"Ni1": -0.25, "Ni2": -0.8}, "mean_basin_volumes_Å3": {"Y": 15.8, "Ni": 15.1, "Zn": 11.5, "Sn": 19.6}}, "structure": {"cell": {"a": 4.219, "c": 24.669}, "sites": [["Y", "3a", 0, 0, 0], ["Ni", "6c", 0, 0, 0.135], ["Ni", "6c", 0, 0, 0.4036], ["Zn", "3b", 0, 0, 0.5], ["Sn", "6c", 0, 0, 0.2433]], "relaxed_in": "r²SCAN", "starting_structure": "a calculated one from the Alexandria database"}, "ground_state": {"method": "r²SCAN", "program": "our DFT code", "energy_above_hull_meV_per_atom": 91, "magnetic_order": "none"}, "run_times": {"this_property": ["Our DFT code, r²SCAN single point with Bader charges (8 atoms, 722 k-points): 54 s on 4 vCPUs (Intel Xeon)."]}}